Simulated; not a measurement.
{"subject": "A step of wet etching: the Sn–O bond of Sn(OH)₂F–OSn(OH)₃, attacked in water by F⁻, with 3 further water molecules", "context": "The cluster is a free molecule that stands for one site of SnO₂, with no lattice to hold it. A metal starts with at most four neighbours here, fewer than it has in many solids, and so may react far more easily than its film. Its levels include its uptake of water, which is taken to be fast, so they aren't like for like with a nonmetal's. It can take up only the case's own few waters, which it shares with any second metal, so it may still have too few. The etchant is met in ammonium fluoride and buffered HF. Clusters and etchants are crossed systematically, so this needn't be a workable etch, and one step's rate isn't a film's etch rate.", "cluster_smiles": "[OH][Sn]([OH])([OH])[O:2][Sn:1]([OH])([OH])[F]", "etchant_smiles": "[F-:3]", "numbered_atoms": "1 is the centre, 2 leaves it, and 3 or an atom like it attacks. Protons on N, O, S and halogens are free to move, so the names are of the starting forms.", "total_charge": -1, "method": {"search": "A learned potential (OrbMol-v2), with a correction for the solvent that we fitted to DFT, searched at random for the complexes, intermediates and saddles, with protons passing directly or by way of the other molecules. It kept only paths on which the named etchant breaks the named bond, though a water may bind the centre too, and which leave the cluster's other bonds whole. So an attack by another of the molecules, on another bond or on a capping group may be faster. It also left out structures with a further bridge to a metal, which can be much lower. Most of that search ran on a quicker network that we taught to copy the potential, which then refined the lowest. A second search tried more of the waters on each metal, and other ways of sharing them and their protons, at the minima and saddles of the likelier paths, and a third did so again at those that then seemed to decide the barrier. DFT converged those that seemed clearly lower, and ωB97M-V chose among them. B3LYP-D4 binds each of a metal's ligands about 10 kJ/mol more weakly than ωB97M-V. That, and its liking for H₃O⁺, were then allowed for in choosing those forms, the paths and the side wells. All structures are closed shells, so no path by way of radicals, or of the solid's own electrons and holes, was searched.", "structures_and_vibrations": "B3LYP-D4 in PySCF, in a C-PCM continuum of water with SMD's radii (but at least 2 Å for metals), then converged the lowest candidates, followed each saddle downhill to both its ends by relaxations in short steps, and gave the vibrations, by differences of its forces. Its basis is def2-SVP on H to F, and def2-TZVP on heavier atoms without the main groups' f functions, with diffuse functions on N, chalcogens and halogens. Every structure, vibration and energy here is from DFT or beyond. ", "energies": "Final energies are single points by PySCF, in the def2-TZVPD basis with density fitting, in SMD's continuum of water at 25 °C, with SMD18's radii for Br and I and at least 2 Å for each metal. Elements past Kr have def2's scalar-relativistic core potentials, and there is no other relativity, no spin–orbit coupling and no counterpoise correction. The second continuum is C-PCM, with 1.2 times the van der Waals radii (1.32 Å for H, and at least 2.4 Å for metals) and no surface tensions. The values in a vacuum are on the same structures. There most ions with two or more negative charges don't bind their last electrons, which only the basis holds in. CCSD(T) is a composite estimate of its basis limit in a vacuum, with ωB97M-V's solvation energy added: Hartree–Fock in quadruple zeta, MP2's correlation extrapolated from triple and quadruple zeta (both by PySCF), and Psi4's DLPNO-CCSD(T) less its local MP2 in triple zeta, with its normal cut-offs, but for a tight one on pairs and looser ones on triples. The bases are jun-cc-pV(n+d)Z for H, B to F and Al to Cl, cc-pwCVnZ for the d block, and aug-cc-pwCVnZ less its highest diffuse shell for the heavier p block, with core potentials from Cu on. The d block's outer cores and the heavier p block's d shells are correlated, and other cores are frozen. On 14 small reactions of ours, the local approximation was 0.014 eV (0.6% of their mean size) from canonical CCSD(T) on average, and at most 0.04 eV (3%), and bound every complex a little too weakly.", "charges_and_bond_orders": "Charges, Wiberg's bond orders (both in intrinsic atomic orbitals) and frontier levels are ωB97M-V's in SMD. Atoms are numbered by their lines in that point's own structure, and angles are in degrees.", "free_energies": "A free energy adds to each method's energy the zero-point and thermal terms of a rigid rotor and harmonic oscillator, with Grimme's free-rotor entropy for soft modes, at 1 mol/L. Each state is the lowest arrangement that was found for it, with no symmetry number or entropy of conformers, so values are for one bond. Changes of conformer and of hydrogen bonds, the moves of protons away from an intermediate's centre or within the reactants' and products' complexes, and a metal's uptake of water are all taken to be fast.", "barriers_and_rates": "The barrier is the largest rise in free energy along the path, from the separate reactants, their complex, or any intermediate that is reached before that rise's top. B3LYP-D4, with estimated thermal terms, judges which minima off the path are so reached. But where such a minimum seemed deep enough to raise the barrier, and its way in lay within about 30 kJ/mol of that top, ωB97M-V at 25 °C settles it for all methods. Every method's barrier is along the path that is lowest by ωB97M-V, which needn't be its own lowest. Rates are Eyring's, with no tunnelling or recrossing. The continuum is that of pure water at 25 °C at every temperature, which is a rough stand-in for a hot or concentrated bath, and its own entropy is counted in the energy. Bringing molecules together costs a gas's entropy here, so a barrier from the separate reactants probably grows too fast with temperature, by roughly 15 kJ/mol in 100 K, and these rates give no reliable activation energy."}, "known_errors": "These calculations missed their check against measurements, in every method. On 31 measured rates of molecules in water, ωB97M-V's barriers are 13 kJ/mol (17%) off on average, which is over a hundredfold in rate. It orders 49 of 53 clearly different pairs of molecules' rates rightly, but its differences are about as far off as the measured ones are large. Against 19 etch rates of Si, Ge and their compounds, each taken as one site's barrier, it's 27 kJ/mol (30%) off, and orders only 16 of 21 clear pairs rightly, so it doesn't predict selectivities. Its 22 activation energies are 30 kJ/mol (51%) too low on average. No molecule tested an oxidation, fluoride's attack on Si, or any bond of Si or Ge but Si–O, and nothing tested HfO₂, ZrO₂, a low-k film or any III–V compound but AlN. For metals, ωB97M-V's barriers are 15 kJ/mol (29%) too low on average for eight exchanges on dissolved Al and Ga. Against nine etch rates of metals' oxides they are 44 (54%) too low, and order only 8 of 14 clear pairs rightly. In our own tests, three new searches in place of the one, with an earlier and less thorough way of following them up, moved 102 barriers by 4 kJ/mol (6%) on average, 13 of them by over 10, and by at most 26. Converging and vibrating the structures again in a triple-zeta basis on every atom moved 21 smaller cases' barriers by 1.2 kJ/mol (1.4%) on average, and by at most 4. The forces leave out the grid's response. Adding it, on a finer grid, moved 34 structures' free energies by 0.3 kJ/mol on average (0.4% of a typical barrier), and by at most 3.", "separate_reactants": {"about": "The zero of every level is the cluster alone at 1 mol/L, and the etchant together with its waters at 1 mol/L, each in the continuum. Its metal has taken up no more water there, so the other levels include any that it then binds.", "cluster": {"centre": "Sn6", "centre's_charge": 2.08, "centre's_neighbours": [{"atoms": "Sn6–O5", "group": "O(Sn), which leaves", "length_ang": 1.966, "bond_order": 0.71, "charge": -1.02, "hydrogen_bonds_accepted": 0}, {"atoms": "Sn6–O7", "group": "OH", "length_ang": 1.97, "bond_order": 0.73, "charge": -0.92, "hydrogen_bonds_accepted": 0, "angle_from_the_leaving_atom": 111}, {"atoms": "Sn6–O8", "group": "OH", "length_ang": 1.966, "bond_order": 0.74, "charge": -0.9, "hydrogen_bonds_accepted": 0, "angle_from_the_leaving_atom": 115}, {"atoms": "Sn6–F9", "group": "F", "length_ang": 1.958, "bond_order": 0.55, "charge": -0.64, "hydrogen_bonds_accepted": 0, "angle_from_the_leaving_atom": 106}], "highest_filled_eV": -11.564, "lowest_empty_eV": -0.75}, "etchant_with_its_waters": {"molecules": "F⁻ + 3 H₂O", "highest_filled_eV": -11.043, "imaginary_modes_counted_as_real_per_cm": ["44i"]}}, "mechanism": "binding first: the metal takes a new group, beside its waters or in place of one, and the bond breaks afterwards", "lowest_path_found": [{"point": "the reactants' complex", "molecules": "Sn₂H₁₁O₉F + F⁻", "free_energy_at_25_C_kJ_per_mol": {"ωB97M-V": -94.0, "PBE0-D3(BJ)": -80.6, "r²SCAN-D4": -107.4, "LC-ωPBE-D3(BJ)": -88.7, "ωB97M-V in C-PCM": -120.2}, "energy_without_thermal_terms_by_ωB97M-V_kJ_per_mol": -186.4, "centre": "Sn6", "centre's_charge": 2.0, "centre's_neighbours": [{"atoms": "Sn6–O5", "group": "OH(Sn), which leaves", "length_ang": 2.119, "bond_order": 0.42, "charge": -0.85, "hydrogen_bonds_accepted": 0}, {"atoms": "Sn6–O7", "group": "OH", "length_ang": 2.014, "bond_order": 0.62, "charge": -0.96, "hydrogen_bonds_accepted": 0, "angle_from_the_leaving_atom": 175}, {"atoms": "Sn6–O8", "group": "OH₂", "length_ang": 2.184, "bond_order": 0.36, "charge": -0.76, "hydrogen_bonds_accepted": 0, "angle_from_the_leaving_atom": 86}, {"atoms": "Sn6–F9", "group": "F", "length_ang": 2.012, "bond_order": 0.46, "charge": -0.68, "hydrogen_bonds_accepted": 0, "angle_from_the_leaving_atom": 87}, {"atoms": "Sn6–O12", "group": "OH₂", "length_ang": 2.177, "bond_order": 0.38, "charge": -0.76, "hydrogen_bonds_accepted": 0, "angle_from_the_leaving_atom": 87}, {"atoms": "Sn6–O13", "group": "OH", "length_ang": 2.015, "bond_order": 0.62, "charge": -0.96, "hydrogen_bonds_accepted": 0, "angle_from_the_leaving_atom": 92}]}, {"point": "saddle 1", "what": "Between the two ends of its descents, Sn6–F10 forms.", "unstable_mode_per_cm": "85i", "that_mode_mostly_changes": ["Sn6–F10"], "free_energy_at_25_C_kJ_per_mol": {"ωB97M-V": -81.4, "PBE0-D3(BJ)": -64.3, "r²SCAN-D4": -93.2, "LC-ωPBE-D3(BJ)": -74.6, "ωB97M-V in C-PCM": -104.4}, "energy_without_thermal_terms_by_ωB97M-V_kJ_per_mol": -165.2, "centre": "Sn6", "centre's_charge": 2.01, "centre's_neighbours": [{"atoms": "Sn6–O5", "group": "OH(Sn), which leaves", "length_ang": 2.126, "bond_order": 0.41, "charge": -0.86, "hydrogen_bonds_accepted": 0}, {"atoms": "Sn6–O7", "group": "OH", "length_ang": 1.999, "bond_order": 0.65, "charge": -0.94, "hydrogen_bonds_accepted": 0, "angle_from_the_leaving_atom": 92}, {"atoms": "Sn6–O8", "group": "OH", "length_ang": 1.994, "bond_order": 0.67, "charge": -0.94, "hydrogen_bonds_accepted": 0, "angle_from_the_leaving_atom": 92}, {"atoms": "Sn6–F9", "group": "F", "length_ang": 2.025, "bond_order": 0.46, "charge": -0.69, "hydrogen_bonds_accepted": 0, "angle_from_the_leaving_atom": 175}, {"atoms": "Sn6–F10", "group": "F", "length_ang": 2.986, "bond_order": 0.06, "charge": -0.64, "hydrogen_bonds_accepted": 2, "angle_from_the_leaving_atom": 74}, {"atoms": "Sn6–O12", "group": "OH", "length_ang": 2.012, "bond_order": 0.59, "charge": -0.87, "hydrogen_bonds_accepted": 1, "angle_from_the_leaving_atom": 87}]}, {"point": "intermediate 1", "what": "an intermediate with the bond whole, and a new group other than water on the metal", "molecules": "Sn₂H₁₁O₉F₂⁻", "free_energy_at_25_C_kJ_per_mol": {"ωB97M-V": -143.9, "PBE0-D3(BJ)": -121.6, "r²SCAN-D4": -156.1, "LC-ωPBE-D3(BJ)": -135.7, "ωB97M-V in C-PCM": -168.5}, "energy_without_thermal_terms_by_ωB97M-V_kJ_per_mol": -233.3, "centre": "Sn6", "centre's_charge": 2.02, "centre's_neighbours": [{"atoms": "Sn6–O5", "group": "OH(Sn), which leaves", "length_ang": 2.165, "bond_order": 0.36, "charge": -0.86, "hydrogen_bonds_accepted": 0}, {"atoms": "Sn6–O7", "group": "OH", "length_ang": 2.032, "bond_order": 0.59, "charge": -0.97, "hydrogen_bonds_accepted": 0, "angle_from_the_leaving_atom": 89}, {"atoms": "Sn6–O8", "group": "OH", "length_ang": 2.068, "bond_order": 0.5, "charge": -0.89, "hydrogen_bonds_accepted": 1, "angle_from_the_leaving_atom": 89}, {"atoms": "Sn6–F9", "group": "F", "length_ang": 2.027, "bond_order": 0.45, "charge": -0.69, "hydrogen_bonds_accepted": 0, "angle_from_the_leaving_atom": 177}, {"atoms": "Sn6–F10", "group": "F", "length_ang": 2.029, "bond_order": 0.44, "charge": -0.69, "hydrogen_bonds_accepted": 0, "angle_from_the_leaving_atom": 88}, {"atoms": "Sn6–O12", "group": "OH", "length_ang": 2.062, "bond_order": 0.51, "charge": -0.88, "hydrogen_bonds_accepted": 1, "angle_from_the_leaving_atom": 86}]}, {"point": "saddle 2", "what": "Between the two ends of its descents, Sn6–O5 breaks.", "unstable_mode_per_cm": "59i", "that_mode_mostly_changes": ["O5–Sn6"], "free_energy_at_25_C_kJ_per_mol": {"ωB97M-V": -92.0, "PBE0-D3(BJ)": -71.0, "r²SCAN-D4": -100.5, "LC-ωPBE-D3(BJ)": -81.0, "ωB97M-V in C-PCM": -116.4}, "energy_without_thermal_terms_by_ωB97M-V_kJ_per_mol": -181.4, "centre": "Sn6", "centre's_charge": 2.03, "centre's_neighbours": [{"atoms": "Sn6–O5", "group": "OH(Sn), which leaves", "length_ang": 3.119, "bond_order": 0.05, "charge": -0.9, "hydrogen_bonds_accepted": 1}, {"atoms": "Sn6–O7", "group": "OH", "length_ang": 1.987, "bond_order": 0.68, "charge": -0.95, "hydrogen_bonds_accepted": 0, "angle_from_the_leaving_atom": 58}, {"atoms": "Sn6–O8", "group": "OH", "length_ang": 1.994, "bond_order": 0.67, "charge": -0.94, "hydrogen_bonds_accepted": 0, "angle_from_the_leaving_atom": 166}, {"atoms": "Sn6–F9", "group": "F", "length_ang": 2.03, "bond_order": 0.45, "charge": -0.69, "hydrogen_bonds_accepted": 0, "angle_from_the_leaving_atom": 97}, {"atoms": "Sn6–F10", "group": "F", "length_ang": 2.06, "bond_order": 0.39, "charge": -0.64, "hydrogen_bonds_accepted": 1, "angle_from_the_leaving_atom": 82}, {"atoms": "Sn6–O12", "group": "OH", "length_ang": 2.015, "bond_order": 0.59, "charge": -0.87, "hydrogen_bonds_accepted": 1, "angle_from_the_leaving_atom": 75}]}, {"point": "the products' complex", "molecules": "SnH₅O₄F₂⁻ + SnH₆O₅", "free_energy_at_25_C_kJ_per_mol": {"ωB97M-V": -102.6, "PBE0-D3(BJ)": -87.1, "r²SCAN-D4": -114.2, "LC-ωPBE-D3(BJ)": -95.6, "ωB97M-V in C-PCM": -129.3}, "energy_without_thermal_terms_by_ωB97M-V_kJ_per_mol": -189.9, "centre": "Sn6", "centre's_charge": 2.02, "centre's_neighbours": [{"atoms": "Sn6–O5", "group": "OH₂(Sn), which leaves", "length_ang": 4.034, "bond_order": 0, "charge": -0.74, "hydrogen_bonds_accepted": 0}, {"atoms": "Sn6–O7", "group": "OH", "length_ang": 2.031, "bond_order": 0.56, "charge": -0.91, "hydrogen_bonds_accepted": 1}, {"atoms": "Sn6–O8", "group": "OH₂", "length_ang": 2.227, "bond_order": 0.31, "charge": -0.74, "hydrogen_bonds_accepted": 0}, {"atoms": "Sn6–F9", "group": "F", "length_ang": 2.025, "bond_order": 0.45, "charge": -0.7, "hydrogen_bonds_accepted": 0}, {"atoms": "Sn6–F10", "group": "F", "length_ang": 2.03, "bond_order": 0.44, "charge": -0.69, "hydrogen_bonds_accepted": 0}, {"atoms": "Sn6–O12", "group": "OH", "length_ang": 2.03, "bond_order": 0.59, "charge": -0.97, "hydrogen_bonds_accepted": 0}, {"atoms": "Sn6–O13", "group": "OH", "length_ang": 2.058, "bond_order": 0.51, "charge": -0.89, "hydrogen_bonds_accepted": 1}]}], "barrier": {"at_25_C_kJ_per_mol": {"ωB97M-V": 51.9, "PBE0-D3(BJ)": 50.5, "r²SCAN-D4": 55.6, "LC-ωPBE-D3(BJ)": 54.7, "ωB97M-V in C-PCM": 52.0}, "range_over_the_methods_kJ_per_mol": 5.1, "that_range_as_percent_of_ωB97M-V's_barrier": 10, "by_ωB97M-V_it_runs": "from intermediate 1 to saddle 2", "its_parts_by_ωB97M-V_kJ_per_mol": {"energy_in_a_vacuum": 14.8, "the_continuum": 37.1, "zero_point_energy": 0.2, "thermal_enthalpy": -0.4, "minus_T_times_entropy": 0.2}, "the_same_rise_by_the_structures'_B3LYP-D4_kJ_per_mol": 54.6}, "rates": [{"celsius": 25, "barrier_by_ωB97M-V_kJ_per_mol": 51.9, "log10_of_the_rate_per_second_with_1_mol_per_L_of_etchant": {"ωB97M-V": 3.7, "PBE0-D3(BJ)": 3.9, "r²SCAN-D4": 3.1, "LC-ωPBE-D3(BJ)": 3.2, "ωB97M-V in C-PCM": 3.7}}, {"celsius": 80, "barrier_by_ωB97M-V_kJ_per_mol": 52.1, "log10_of_the_rate_per_second_with_1_mol_per_L_of_etchant": {"ωB97M-V": 5.2, "PBE0-D3(BJ)": 5.4, "r²SCAN-D4": 4.6, "LC-ωPBE-D3(BJ)": 4.7, "ωB97M-V in C-PCM": 5.1}}], "net_reaction": {"about": "That bond's reaction with the neutral reagent, between separate molecules in the continuum with no explicit water, each at 1 mol/L but for water, which is pure. Against eight measured equilibria, ωB97M-V's net reactions are 28 kJ/mol (109%) too favourable for the four in which HF replaces a borate's OH, and 6 (47%) off on average for the rest. Against the NBS tables (Wagman et al., J. Phys. Chem. Ref. Data 11, Suppl. 2, 1982), ωB97M-V in SMD hydrates a lone HF 14 kJ/mol (43%) too weakly, and a water 4 kJ/mol (16%) too strongly, which by itself makes the side with HF too high.", "smiles": "F + [OH][Sn]([OH])([OH])[O][Sn]([OH])([OH])[F] >> [OH][Sn]([OH])([F])[F] + [OH][Sn]([OH])([OH])[OH]", "free_energy_at_25_C_kJ_per_mol": {"ωB97M-V": -26.4, "PBE0-D3(BJ)": -24.3, "r²SCAN-D4": -27.3, "LC-ωPBE-D3(BJ)": -27.4, "CCSD(T)": -18.9, "ωB97M-V in C-PCM": -19.9}, "energy_without_thermal_terms_by_ωB97M-V_kJ_per_mol": -8.4}, "other_saddles_or_held_points": {"about": "These are the structures' own B3LYP-D4 energies, with no thermal terms, above the reactants' complex. None is on the paths above.", "list": [{"between": ["intermediate 1", "an intermediate with the bond whole, and a new group other than water on the metal"], "is_a_saddle": true, "energy_kJ_per_mol": 28.5, "changing_bonds_ang": ["Sn–O 2.34", "O–H 1.24", "O–H 1.56", "O–H 1.19", "O–H 1.03"]}, {"between": ["the products' complex", "an intermediate with the bond whole, and a new group other than water on the metal"], "is_a_saddle": false, "energy_kJ_per_mol": 41.9, "changing_bonds_ang": ["O–Sn 3.65"]}]}, "starts_in_the_search": 11661, "series": ["M(OH)₂F–OM(OH)₃, in which what changes is the element M", "Sn(OH)₂F–OSn(OH)₃ with each etchant"], "structures_ang": {"the separate cluster": ["O -0.708 2.551 1.496", "Sn 0.516 1.326 0.551", "O 2.090 2.367 -0.033", "O 0.858 -0.186 1.799", "O -0.402 0.440 -0.965", "Sn -0.742 -1.487 -1.156", "O -0.110 -2.466 0.432", "O -2.524 -1.957 -1.842", "F 0.331 -2.078 -2.684", "H -0.805 3.397 1.025", "H 2.650 1.856 -0.644", "H 1.758 -0.177 2.167", "H 0.307 -1.806 1.039", "H -3.220 -1.780 -1.185"], "the reactants' complex": ["O 0.385 -2.830 2.019", "Sn 0.748 -1.854 0.312", "O 2.205 -0.461 0.228", "O 1.913 -3.237 -0.614", "O -0.389 -0.280 1.222", "Sn -0.951 1.673 0.623", "O -1.422 3.492 -0.102", "O -1.426 0.762 -1.305", "F -0.129 2.332 2.338", "F 0.395 1.772 -2.655", "O -0.723 -1.773 -1.070", "O 1.030 1.844 -0.264", "O -2.821 1.415 1.327", "H 0.855 -3.680 2.027", "H 2.953 -0.749 -0.320", "H 1.435 -4.073 -0.732", "H -0.627 3.992 -0.341", "H -0.756 1.147 -1.984", "H -0.486 -2.264 -1.874", "H -1.246 -0.227 -1.296", "H 0.898 1.866 -1.287", "H 1.580 1.021 -0.082", "H -0.474 -0.396 2.183", "H -2.947 0.509 1.650"], "saddle 1": ["O 1.631 1.619 -2.818", "Sn 0.376 1.168 -1.287", "O -1.406 1.715 -2.099", "O 2.131 0.320 -0.202", "O -0.699 0.559 0.481", "Sn -0.734 -0.987 1.940", "O -0.728 0.321 3.451", "O -2.595 -1.494 1.435", "F -0.612 -2.507 3.272", "F -1.147 -2.329 -0.695", "O 0.791 2.959 -0.438", "O 1.099 -1.488 1.280", "O 0.148 -0.829 -1.952", "H 1.569 0.956 -3.522", "H -1.838 0.957 -2.524", "H 2.591 0.996 0.324", "H -0.732 1.229 3.107", "H -2.511 -1.836 0.522", "H 0.356 3.031 0.425", "H -0.507 -1.596 -1.307", "H 1.842 -0.410 0.444", "H 1.575 -2.036 1.926", "H -1.591 0.941 0.410", "H 0.991 -1.256 -2.174"], "intermediate 1": ["O 2.541 1.548 0.907", "Sn 1.129 1.312 -0.533", "O 2.238 1.690 -2.186", "O -0.425 0.791 -1.985", "O -0.276 0.553 0.862", "Sn -1.586 -1.166 0.993", "O -0.877 -1.505 2.866", "O -0.094 -2.328 0.155", "F -2.896 -2.711 1.065", "F -3.032 0.075 1.691", "O 0.378 3.186 -0.381", "O -2.147 -0.720 -0.941", "O 1.727 -0.809 -0.714", "H 3.002 0.711 1.073", "H 3.163 1.841 -1.937", "H -1.169 0.163 -1.610", "H -1.540 -1.260 3.531", "H 0.269 -2.951 0.803", "H -0.278 3.234 0.332", "H 1.008 -1.483 -0.376", "H -0.074 0.373 -2.789", "H -3.019 -0.296 -0.960", "H 0.003 0.810 1.757", "H 1.957 -1.061 -1.624"], "saddle 2": ["O 2.530 1.994 0.778", "Sn 1.189 1.386 -0.631", "O 2.492 1.230 -2.181", "O -0.333 0.388 -1.973", "O -0.208 1.036 0.816", "Sn -1.725 -1.676 1.084", "O -2.698 0.055 1.000", "O -2.942 -3.241 0.872", "F -1.752 -1.736 3.113", "F -1.469 -1.693 -0.959", "O 0.432 3.156 -1.301", "O 0.231 -2.157 1.132", "O 1.806 -0.728 -0.338", "H 3.385 2.192 0.365", "H 2.433 2.018 -2.742", "H -1.040 1.002 -2.233", "H -1.963 0.704 0.888", "H -3.241 -3.563 1.738", "H -0.194 3.522 -0.657", "H 1.188 -1.293 0.239", "H -0.787 -0.418 -1.592", "H 0.549 -2.197 2.049", "H 0.153 1.245 1.692", "H 1.964 -1.224 -1.158"], "the products' complex": ["O 2.994 -1.293 -2.431", "Sn 1.095 -1.023 -1.872", "O 0.393 -1.522 -3.717", "O 0.356 0.862 -1.848", "O 2.086 -0.381 -0.001", "Sn -1.309 0.495 1.995", "O -1.681 -0.994 0.665", "O -0.851 1.789 0.241", "F -1.871 -0.632 3.581", "F -3.215 1.165 1.792", "O 0.118 -2.360 -0.781", "O -0.816 2.103 3.132", "O 0.633 -0.182 2.057", "H 3.026 -1.573 -3.360", "H -0.562 -1.692 -3.685", "H -0.162 1.041 -2.650", "H -2.542 -0.884 0.233", "H -0.374 1.394 -0.567", "H -0.547 -1.878 -0.215", "H -0.368 2.595 0.486", "H 1.478 -0.271 0.835", "H -1.617 2.563 3.428", "H 2.604 0.435 -0.085", "H 1.134 0.243 2.769"]}, "run_times": ["search by a learned potential (OrbMol-v2) plus a model of solvation (24 atoms): 872 s on 32 vCPUs (AMD EPYC).", "convergence of saddles, with the descents to their ends, by B3LYP-D4 in C-PCM water, in PySCF, 4 runs (24 atoms): 675 to 805 s each on 8 vCPUs (AMD EPYC).", "relaxation of the lowest candidates by B3LYP-D4 in C-PCM water, in PySCF, 4 runs (14 to 24 atoms): 300 to 659 s each on 8 vCPUs (AMD EPYC).", "search by a learned potential (OrbMol-v2) plus a model of solvation, 5 runs (10 to 24 atoms): 97 to 1,390 s each on 16 vCPUs (AMD EPYC, Intel Xeon).", "vibrations by B3LYP-D4 in C-PCM water, in PySCF, 6 runs (14 to 24 atoms): 251 to 1,409 s each on 16 vCPUs (AMD EPYC, Intel Xeon).", "def2-TZVPD single points in PySCF, in four functionals in SMD water, and in ωB97M-V also in C-PCM and a vacuum, 7 runs (24 atoms): 605 to 815 s each on 8 vCPUs (AMD EPYC, Intel Xeon).", "relaxation of the lowest candidates by B3LYP-D4 in C-PCM water, in PySCF, 4 runs (2 to 10 atoms): 12 to 149 s each on 4 vCPUs (AMD EPYC, Intel Xeon).", "vibrations by B3LYP-D4 in C-PCM water, in PySCF, 4 runs (2 to 10 atoms): 7 to 149 s each on 4 vCPUs (AMD EPYC, Intel Xeon).", "search by a learned potential (OrbMol-v2) plus a model of solvation, 3 runs (2 to 9 atoms): 11 to 190 s each on 4 vCPUs (AMD EPYC).", "def2-TZVPD single points in PySCF, in four functionals in SMD water, and in ωB97M-V also in C-PCM and a vacuum, 5 runs (2 to 14 atoms): 11 to 237 s each on 4 vCPUs (AMD EPYC, Intel Xeon)."]}